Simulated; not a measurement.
{"formula": "CuMn4PaS8", "space_group": "R3m", "property": "magnetic ground state among collinear orders", "method": {"name": "r²SCAN", "program": "dft", "known_error": "On metals of V to Ni other than oxides and halides in our tests, it told rightly whether a magnet has a net moment or is an antiferromagnet in 82 of 96, made strong magnets' net moments 14% too large on average, and gave moments to 13 of 22 that have no magnetic order. Its competing phases and elements may have used any of our builds. Put on one zero, their energies agreed within 0.13 meV per atom in nine of ten, but about one magnetic run in fifty ended in another state."}, "notes": ["The moments are spins alone, and a site's is that within a sphere whose radius is about 0.4 of its atom's shortest bond.", "A label such as Mn1 counts that element's sites, in the structure's order.", "The values with spin–orbit coupling rest on a further run, with no atom moved and the spins started along c. All the others leave it out.", "The polarisation is averaged over about 0.1 eV.", "Few compounds of Pa have been made, so a missing competing phase is likelier than usual.", "Without a U, r²SCAN can turn an insulating sulfide or selenide with moments into a metal, as r²SCAN did GaV₄S₈ in our tests, though most such metals had no gap in HSE06 either.", "r²SCAN can give a metal moments that are too large, or that the real one lacks, and can choose the wrong order."], "caution": "Some of these results are doubtful; see the notes after them.", "structure": {"cell": {"a": 7.281, "c": 18.197}, "sites": [["Cu", "3a", 0, 0, 0], ["Mn", "3a", 0, 0, 0.2664], ["Mn", "9b", 0.1689, 0.8311, 0.4656], ["Pa", "3a", 0, 0, 0.6339], ["S", "3a", 0, 0, 0.3963], ["S", "3a", 0, 0, 0.8736], ["S", "9b", 0.1669, 0.8331, 0.7211], ["S", "9b", 0.1694, 0.8306, 0.2091]], "relaxed_in": "r²SCAN", "starting_structure": "a calculated one from the Alexandria database"}, "values": {"magnetic_order": "ferrimagnetic", "kind_of_order_is_decided_in_this_method": true, "net_moment_μB_per_formula_unit": 8.0, "magnetisation_T": 0.33, "site_moments_μB": {"Cu": -0.13, "Mn1": -4.04, "Mn2": 3.97, "Pa": 0.09, "S1": -0.04, "S2": -0.11}, "spin_polarisation_at_fermi_level_percent": 100, "whole_band_gap_of_the_insulating_spin_eV": 1.34, "with_spin_orbit": {"sizes_of_spin_moments_μB": {"Mn": 3.99}, "net_spin_moment_μB_per_formula_unit": 8.0}, "without_it_on_the_same_k_points": {"sizes_of_spin_moments_μB": {"Mn": 3.99}, "net_spin_moment_μB_per_formula_unit": 8.0}, "list_of_orders": [{"order": "the ground state's order (spins opposed in none of the Mn2–Mn2 pairs at 3.56 Å, none at 3.76 Å, all of the Mn1–Mn2 pairs at 4.21 Å and all at 4.41 Å)", "energy_meV_per_magnetic_atom": -37}, {"order": "spins opposed in 2/3 of the Mn2–Mn2 pairs at 3.56 Å, 2/3 at 3.76 Å, 2/3 of the Mn1–Mn2 pairs at 4.21 Å and 2/3 at 4.41 Å", "energy_meV_per_magnetic_atom": -2.7}, {"order": "parallel spins", "energy_meV_per_magnetic_atom": 0}]}, "ground_state": {"method": "r²SCAN", "program": "dft", "energy_above_hull_meV_per_atom": 37}, "notes_on_the_results": {"notes": ["By their coarse meshes of k-points, the list's energies can be several meV off.", "Spins are parallel out to 3.69 Å, and opposed in all of the Mn1–Mn2 pairs at 4.20 Å and in all at 4.38 Å.", "This is the lowest state found from nine collinear starts. The list's distances and energies, per Mn, are from rougher runs with fewer k-points, on the structure relaxed from parallel spins. With the two compared states relaxed and with the full k-points, this state lies 44 meV per Mn below parallel spins. The list leaves out further states, from +4.5 up.", "The ground state's Fermi level lies about 0.4 eV below a gap of about 0.3 eV, with 2 holes between them for every 14 atoms. It is a half-metal, with its gap in the minority spin."]}}